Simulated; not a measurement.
{"formula": "LaScIrO6", "space_group": "P-31c", "property": "lattice thermal conductivity", "of": {"temperature_K": 300}, "method": {"name": "harmonic phonons by finite displacements in r²SCAN", "program": "Our DFT code for the forces and phonopy 4.13 for the interpolation, with our own scripts for the force constants and sums", "known_error": "In our tests of r²SCAN, 11 of 136 crystals with a measured structure had an imaginary mode, and in 7 crystals whose lowest mode was at 20i to 73i cm⁻¹, VASP's lay within 9 cm⁻¹ of it."}, "notes": ["Its magnetic state has less symmetry than its space group, as has any distortion that comes with it, which can split modes, and where it makes two kinds of one named point, the softer is listed.", "The values leave out spin–orbit coupling.", "The remaining notes are on the crystal's structure and ground state.", "With spin–orbit coupling a gap in r²SCAN is usually too narrow, so it needn't be nearer the real one than the gap without.", "The magnetic orders were compared without spin–orbit coupling, which is strong on Ir, and can change which is lowest.", "r²SCAN can choose the wrong magnetic order, or give one to a crystal that really has none."], "caution": "Some of these results are doubtful; see the notes after them.", "values": {"conductivity_W_per_m_K": null}, "structure": {"cell": {"a": 5.294, "c": 10.319}, "sites": [["La", "2b", 0, 0, 0], ["Sc", "2c", "1/3", "2/3", 0.25], ["Ir", "2d", "2/3", "1/3", 0.25], ["O", "12i", 0.0238, 0.3765, 0.6442]], "relaxed_in": "r²SCAN", "starting_structure": "a calculated one from the Alexandria database"}, "ground_state": {"method": "r²SCAN", "program": "our DFT code", "energy_above_hull_meV_per_atom": 20, "magnetic_order": "antiferromagnetic", "kind_of_order_is_decided_in_this_method": false}, "notes_on_the_results": {"notes": ["No conductivity was calculated, since the Boltzmann equation needs every phonon to be real.", "There are imaginary modes at 2 of the 6 wavevectors that were calculated. The lowest calculated mode is 12i cm⁻¹ at M. It has 59% of its kinetic energy on La, 17% on O and 15% on Ir, and moves the atoms mostly perpendicular to c. La moves furthest. So the crystal would probably distort at 0 K, unless zero-point motion prevents it. Heat can make such a structure stable, which harmonic phonons can't show.", "The remaining notes are on the crystal's structure and ground state.", "The magnetic order is undecided, since the states that were compared may fill their orbitals differently.", "The ground state's band edges weren't searched for again with spin–orbit coupling, so its gap with that may be too wide.", "Without a U, the gap in r²SCAN of a compound with moments on an open d shell can be several times too narrow."]}, "run_times": {"this_property": ["Our DFT code, r²SCAN single point, 134 runs (spin-polarised): from 28 s (36 atoms, 120 k-points) to 3.5 min (72 atoms, 60 k-points) on 16 vCPUs, summing to 4.0 h.", "Our DFT code, PBEsol+U single point, 3 runs (36 atoms, spin-polarised): from 11 s (24 k-points) to 24 s (96 k-points) on 16 vCPUs (AMD EPYC), summing to 57 s.", "Our DFT code, PBEsol+U relaxation (36 atoms, 54 k-points, spin-polarised, 5 steps): 29 s on 16 vCPUs (AMD EPYC).", "Our DFT code, PBEsol+U single point with band energies, 3 runs (36 atoms, 90 k-points, spin-polarised): from 39 s (bands at 34 k-points) to 86 s (bands at 113 k-points) on 16 vCPUs (AMD EPYC), summing to 2.9 min.", "Our DFT code, PBEsol+U DFPT permittivity and Born charges with their ground state (36 atoms, 90 k-points, further k-points of its own for the field's response, spin-polarised): 3.9 min on 16 vCPUs (AMD EPYC).", "phonopy, phonon spectrum and thermal properties from given force constants (18 atoms): 7 s on 4 vCPUs (AMD EPYC).", "phonopy, phonon density of states from given force constants (18 atoms): 4 s on 4 vCPUs (AMD EPYC).", "Together these used 66 vCPU-hours."]}}